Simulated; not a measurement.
{"formula": "Ni4Pt5", "space_group": "P1", "property": "orbital make-up of the electronic states", "method": {"name": "r²SCAN, with Löwdin's projections of the states", "program": "our DFT code", "known_error": "In our tests on 61 crystals, our DFT code and VASP agreed within 0.05 eV on a centre and 1 point on a share nine times in ten, but another choice of orbitals often changes a share by 10 to 60% of itself, and typically moves a centre by 0.1 eV, or by 0.3 for an early metal's d and 0.7 for a metal's p."}, "notes": ["Our DFT code projects the states on free atoms' orbitals, made orthogonal by Löwdin's method, and our own script averages over energy, so counts and shares are approximate.", "A shell's centre is the mean energy of the middle 80% of its filled states, over all its element's atoms, and its marks are the means around their 10% and 90% points. Its count includes its share of the bonds, so a formally empty shell has one too.", "Energies are from the Fermi level, and states are counted down to −12 eV. A shell may have gaps between its marks, so its centre is a mean and needn't be a level. Weight in a distant band can pull a mark far out, and the centre too.", "Densities of states are of both spins, and are converged to about 5%, except beside narrow peaks and in dips. Those at the Fermi level are averaged over about 0.1 eV, so beside a steep edge they take in its tail.", "The rest of the states lies in shells that aren't named, such as most elements' outer s, or in no orbital, as between the atoms. Most metals' empty p shells aren't projected on, so their neighbours' counts and shares take in part of that weight.", "These states are calculated without spin–orbit coupling, which would split Pt 5d.", "The remaining notes are on the crystal's structure and ground state.", "r²SCAN can give a metal moments that are too large, or that the real one lacks, and can choose the wrong order."], "values": {"filled_shells": {"Ni 3d": {"electrons_per_atom": 8.7, "centre_eV": -2.23, "lower_mark_eV": -4.3, "upper_mark_eV": -0.7}, "Pt 5d": {"electrons_per_atom": 9.0, "centre_eV": -3.69, "lower_mark_eV": -6.2, "upper_mark_eV": -0.9}}, "states_at_the_fermi_level_per_eV_per_atom": 0.76, "mean_states_per_eV_per_atom_in_ranges_from_the_fermi_level": {"−1.5 to 0 eV": 1.44, "−0.3 to 0 eV": 0.84, "0 to 0.3 eV": 0.85, "0 to 1.5 eV": 0.63}, "shares_at_the_fermi_level_percent": {"Ni 3d": 45, "Pt 5d": 45, "the rest": 10}, "states_at_the_fermi_level_per_eV_per_atom_of_its_element": {"Ni 3d": 0.78, "Pt 5d": 0.61}}, "structure": {"cell": {"a": 4.649, "b": 4.634, "c": 5.968, "alpha": 83.37, "beta": 74.97, "gamma": 80.35}, "sites": [["Ni", "1a", 0, 0, 0], ["Ni", "1a", 0.1154, 0.2177, 0.569], ["Ni", "1a", 0.5708, 0.1072, 0.7828], ["Ni", "1a", 0.7875, 0.5376, 0.8914], ["Pt", "1a", 0.2304, 0.4307, 0.1026], ["Pt", "1a", 0.3329, 0.678, 0.6817], ["Pt", "1a", 0.4563, 0.8808, 0.216], ["Pt", "1a", 0.6771, 0.3212, 0.3374], ["Pt", "1a", 0.8941, 0.7697, 0.4661]], "relaxed_in": "r²SCAN", "starting_structure": "a calculated one from the Alexandria database"}, "ground_state": {"method": "r²SCAN", "program": "our DFT code", "energy_above_hull_meV_per_atom": 55, "magnetic_order": "ferromagnetic"}, "notes_on_the_results": {"notes": ["Within 1.5 eV of the Fermi level the density of states, per eV and atom and averaged over about 0.1 eV, is highest (2.03) at −1.40 eV. Within 1.5 eV of the Fermi level it is lowest (0.29) at the upper end of that range.", "The remaining notes are on the crystal's structure and ground state.", "Another structure of this formula, one from Alexandria in space group C2/m, lies 16 meV per atom below the crystal."]}, "run_times": {"this_property": ["Our DFT code, r²SCAN single point with density of states (9 atoms, 384 k-points, 2,700-point k-mesh for the density of states, spin-polarised): 7.4 min on 16 vCPUs (AMD EPYC)."]}}